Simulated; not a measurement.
{"material": "Pbam PbZrO₃(001), distorted by relaxation, on Fm-3m TiC(100)", "what": "A dielectric film's permittivity, and the inverse capacitance of its ideal interface, calculated in r²SCAN+rVV10", "check_against_measurements": "The interface capacitance from this method failed its check against measurements, so it is only an ideal, abrupt interface's and shouldn't be taken for a real device's. On six measured capacitors it did worse than guessing, being about 60 m²/F too low for two of amorphous Al₂O₃, for which sapphire stood in, and from 7 too low to 9 too high for the others. The permittivities were far better than guessing, but also missed the bars that were set beforehand: the static one through a few crystals with soft modes, and the electronic one narrowly.", "cell": {"method": "Both lattices are from r²SCAN+rVV10 in VASP, and the electrode is strained to fit the film. This is the pair's smallest fit, whose faces needn't be those that would grow. The learned potential PET-MAD, with D3's dispersion, relaxed 30 placings and chose the endings and how the two lie. r²SCAN+rVV10 in our DFT code then relaxed the stack to 0.01 eV/Å, within any symmetry that it nearly had, and with the electrode's last 3 Å held where that potential left it. The DFT runs have no spin. It wasn't searched for unstable modes, and nothing tests whether the two would react.", "film": {"bulk_lattice_lengths_A": [5.88, 11.804, 8.193], "atoms": 120, "thickness_between_outer_atoms_A": 23.0, "plane_at_the_interface_before_relaxing": "4 Zr and 4 O"}, "electrode": {"bulk_lattice_lengths_A": [4.326, 4.326, 4.326], "atoms": 80, "thickness_between_outer_atoms_A": 8.9, "plane_at_the_interface_before_relaxing": "8 Ti and 8 C", "strain_in_the_plane": "−3.5% and −3.9%"}, "shortest_distance_across": "2.07 Å, from the electrode's Ti to the film's O"}, "warnings": ["Some of these results are doubtful; see the notes after them."], "definitions": "The permittivity is along the film's normal. For a film of thickness t, 1/C per area is t/(ε ε₀) plus this one interface's inverse capacitance, and a capacitor's other interface adds its own. t counts from where the film would begin if all its atoms had the density of its middle, and each Å by which that plane is moved into the film adds 11.29/ε m²/F. A negative value only means that the film acts thinner than t. The added oxide thickness is the same quantity in Å of SiO₂. The electrode's imperfect screening is included. A small part of that, the Fermi level's rise within its bands, was worked out from its levels outside the program. Here t counts from 1.02 Å above the electrode's highest atom. Our DFT code's own output counts t from the input's dielectric_boundary, midway between the two sides, and lacks that small part, so it prints another value.", "with_relaxed_ions": {"method": "r²SCAN+rVV10, on 5×2 k-points with 0.15 eV of Gaussian smearing. A charged sheet over the film draws in 3×10¹² electrons per cm², and the values come from a straight line through the potential's change in the film. The ions relax in its field, at 0 K, with the film free along its normal and in shear but clamped in its plane. Constant forces cancel those that the first relaxation left.", "program": "Our DFT code (PAW, 500 eV)", "known_error": "The permittivity was a median of 4% from measurements at room temperature, on 39 crystals, but four of the five measured above 30 came out 18 to 110% too high. The inverse capacitance failed its check, and in trials on about 40 stacks a thicker film, a tighter relaxation or an electrode's finer k-mesh moved it by up to 0.8 m²/F, but for one that then fell into another structure.", "warnings": ["Some of these results are doubtful; see the notes after them."], "errors_from_the_lines_bend_and_any_leak_alone": {"permittivity": 30.0, "inverse_capacitance_m2_per_F": 0.5}, "static_permittivity": 90.5, "inverse_interface_capacitance_m2_per_F": 0.7, "added_oxide_thickness_A": 0.2, "notes_on_the_results": {"warnings": ["The gate stack's results may be inaccurate because the permittivity varies by 30.1% near the middle of the film. Use a thicker film of one material.", "So high a permittivity rests on a soft mode, and is very sensitive to the lattice and the temperature."]}}, "with_frozen_ions": {"method": "r²SCAN+rVV10, on 5×2 k-points with 0.15 eV of Gaussian smearing. A charged sheet over the film draws in 3×10¹² electrons per cm², and the values come from a straight line through the potential's change in the film. The ions are frozen.", "program": "Our DFT code (PAW, 500 eV)", "known_error": "The permittivity was 5% too high on average, against 36 measured crystals. This inverse capacitance wasn't compared with measurements. A k-mesh twice as fine moved it by up to 0.3 m²/F on ten electrodes. VASP repeated it within 0.5 on five of the six stacks that had a value in both codes.", "errors_from_the_lines_bend_and_any_leak_alone": {"permittivity": 0.04, "inverse_capacitance_m2_per_F": 0.2}, "electronic_permittivity": 5.73, "inverse_interface_capacitance_m2_per_F": 1.5, "added_oxide_thickness_A": 0.5}, "bulk_crystal": {"method": "The dielectric response of the film's bulk crystal in r²SCAN+rVV10, along the film's normal, at 0 K and in a fixed cell", "program": "our DFT code", "known_error": "Against measurements, the electronic value was 5% too high on average (41 crystals). The static one was a median of 5% off (43), but up to 60% too high where a mode is soft, and over three times too high in rutile.", "warnings": ["Some of these results are doubtful; see the notes after them."], "pressure_at_this_lattice_GPa": -0.1, "static_permittivity": 89.1, "electronic_permittivity": 5.72, "notes_on_the_results": {"warnings": ["The static dielectric tensor may be off by 0.3% because a polar mode is soft. Rerun with .accuracy('high') and without any SCF tolerance, then compare the two tensors."]}}, "structure": {"about": "As relaxed above. The first 120 atoms are the film's.", "cell_in_the_plane_A": [[5.88, 0.0], [0.0, 11.804]], "symbols": "Pb Pb Pb Pb O O O O O O O O Zr Zr Zr Zr O O O O Pb Pb Pb Pb O O O O O O O O Zr Zr Zr Zr O O O O Pb Pb Pb Pb O O O O O O O O Zr Zr Zr Zr O O O O Pb Pb Pb Pb O O O O O O O O Zr Zr Zr Zr O O O O Pb Pb Pb Pb O O O O O O O O Zr Zr Zr Zr O O O O Pb Pb Pb Pb O O O O O O O O Zr Zr Zr Zr O O O O Ti C Ti C Ti C Ti C Ti C Ti C Ti C Ti C Ti C Ti C Ti C Ti C Ti C Ti C Ti C Ti C Ti C Ti C Ti C Ti C Ti C Ti C Ti C Ti C Ti C Ti C Ti C Ti C Ti C Ti C Ti C Ti C Ti C Ti C Ti C Ti C Ti C Ti C Ti C Ti C", "positions_A": "0.86 1.59 39.98; 4.82 10.05 39.65; 3.80 4.31 39.98; 1.88 7.65 39.65; 1.27 9.86 39.69; 4.65 2.26 39.52; 4.21 7.85 39.69; 1.71 3.64 39.52; 0.34 0.32 38.09; 3.28 5.58 38.09; 0.33 6.12 37.86; 3.27 11.58 37.86; 4.53 7.28 37.74; 1.47 4.41 37.59; 4.41 1.49 37.59; 1.59 10.42 37.74; 5.51 9.18 37.60; 0.08 3.02 37.09; 3.02 2.88 37.09; 2.57 8.52 37.60; 1.30 1.57 35.57; 4.65 10.27 35.62; 4.24 4.33 35.57; 1.71 7.44 35.62; 1.20 10.50 35.67; 4.75 0.98 35.59; 4.14 7.20 35.67; 1.81 4.92 35.59; 0.14 2.90 33.90; 5.67 9.05 33.72; 2.73 8.65 33.72; 3.08 3.00 33.90; 1.46 4.45 33.56; 4.49 7.37 33.58; 1.55 10.34 33.58; 4.40 1.45 33.56; 0.09 5.97 33.40; 3.03 -0.07 33.40; 0.11 0.05 33.19; 3.06 5.85 33.19; 1.23 1.41 31.49; 4.75 10.28 31.55; 4.17 4.49 31.49; 1.81 7.43 31.55; 1.36 9.96 31.52; 4.61 1.84 31.53; 4.30 7.74 31.52; 1.67 4.06 31.53; 0.09 0.04 29.85; 3.03 5.86 29.85; 0.06 5.93 29.64; 3.00 -0.03 29.64; 4.50 7.37 29.47; 1.46 4.45 29.48; 4.40 1.45 29.48; 1.56 10.33 29.47; 5.70 9.03 29.26; 0.20 2.84 29.19; 3.14 3.06 29.19; 2.76 8.68 29.26; 1.26 1.53 27.44; 4.69 10.30 27.41; 4.20 4.36 27.44; 1.75 7.41 27.41; 1.20 10.63 27.42; 4.75 1.08 27.44; 4.14 7.07 27.42; 1.81 4.82 27.44; 0.18 2.84 25.70; 5.68 9.02 25.57; 2.74 8.68 25.57; 3.12 3.05 25.70; 1.46 4.42 25.39; 4.50 7.35 25.36; 1.56 10.35 25.36; 4.40 1.48 25.39; 0.08 5.94 25.22; 3.02 -0.04 25.22; 0.03 0.00 24.99; 2.97 5.90 24.99; 1.21 1.47 23.21; 4.72 10.38 23.43; 4.15 4.43 23.21; 1.78 7.33 23.43; 1.35 9.97 23.31; 4.57 1.85 23.35; 4.29 7.74 23.31; 1.63 4.05 23.35; -0.08 -0.07 21.67; 2.86 5.97 21.67; 5.76 5.76 21.37; 2.82 11.94 21.37; 4.46 7.40 21.28; 1.43 4.43 21.29; 4.37 1.47 21.29; 1.52 10.31 21.28; 5.81 8.89 20.88; 0.34 2.68 21.13; 3.28 3.22 21.13; 2.87 8.81 20.88; 1.25 1.42 19.18; 4.65 10.28 19.11; 4.19 4.48 19.18; 1.71 7.43 19.11; 1.19 10.79 19.25; 4.73 1.25 19.24; 4.13 6.91 19.25; 1.79 4.65 19.24; 0.04 2.92 17.08; 5.84 8.89 17.41; 2.90 8.81 17.41; 2.98 2.97 17.08; 1.45 4.42 17.19; 4.45 7.35 17.21; 1.51 10.35 17.21; 4.39 1.48 17.19; 0.02 5.91 17.02; 2.96 11.80 17.02; 5.88 11.80 16.96; 2.94 5.90 16.96; 2.94 11.80 6.12; 4.42 10.33 6.00; 4.42 10.33 8.25; 2.94 11.80 8.23; 2.95 11.81 10.44; 4.41 10.33 10.42; 4.42 10.34 12.63; 2.95 11.80 12.65; 2.94 11.80 14.86; 4.41 10.31 14.79; 2.94 8.85 6.12; 4.42 7.38 6.00; 4.42 7.38 8.25; 2.94 8.85 8.23; 2.94 8.85 10.44; 4.42 7.38 10.43; 4.41 7.36 12.61; 2.94 8.85 12.64; 2.95 8.85 14.76; 4.42 7.40 14.93; 2.94 5.90 6.12; 4.42 4.43 6.00; 4.42 4.43 8.25; 2.94 5.90 8.23; 2.94 5.90 10.44; 4.42 4.42 10.42; 4.41 4.43 12.65; 2.95 5.90 12.64; 2.95 5.90 14.89; 4.42 4.43 14.79; 2.94 2.95 6.12; 4.42 1.47 6.00; 4.42 1.47 8.25; 2.94 2.95 8.23; 2.95 2.95 10.45; 4.42 1.47 10.44; 4.42 1.47 12.63; 2.95 2.95 12.65; 2.95 2.95 14.84; 4.41 1.47 14.91; 0.00 11.80 6.12; 1.48 10.33 6.00; 1.47 10.33 8.25; 0.00 11.80 8.23; 0.00 11.81 10.44; 1.48 10.33 10.43; 1.47 10.34 12.61; 0.01 11.80 12.64; 0.01 11.80 14.89; 1.48 10.31 14.93; 0.00 8.85 6.12; 1.48 7.38 6.00; 1.47 7.38 8.25; 0.00 8.85 8.23; 0.00 8.85 10.44; 1.47 7.38 10.42; 1.48 7.37 12.63; 0.00 8.85 12.64; 0.01 8.85 14.76; 1.47 7.39 14.79; 0.00 5.90 6.12; 1.48 4.43 6.00; 1.47 4.43 8.25; 0.00 5.90 8.23; 0.00 5.90 10.44; 1.47 4.42 10.44; 1.48 4.43 12.63; 0.00 5.90 12.65; 0.00 5.90 14.86; 1.47 4.43 14.91; 0.00 2.95 6.12; 1.48 1.47 6.00; 1.47 1.47 8.25; 0.00 2.95 8.23; 0.00 2.95 10.45; 1.48 1.48 10.42; 1.47 1.47 12.65; 0.01 2.95 12.65; 0.01 2.95 14.84; 1.48 1.47 14.79"}, "notes_on_the_results": {"warnings": ["In the film's middle, bonds have changed by 0.05 Å rms and the spacing by +0.0%. So it is no longer quite the named crystal."]}, "run_times": ["structure search with the learned potential PET-MAD and D3 (200 atoms): 447 s on 16 vCPUs (AMD EPYC).", "r²SCAN+rVV10 relaxation of the stack in our DFT code (200 atoms): 1,883 s on 16 vCPUs (Intel Xeon).", "r²SCAN+rVV10 gating of the stack with frozen ions in our DFT code (200 atoms): 507 s on 32 vCPUs (AMD EPYC).", "r²SCAN+rVV10 gating of the stack with relaxed ions in our DFT code (200 atoms): 4,054 s on 60 vCPUs (Intel Xeon).", "r²SCAN+rVV10 dielectric response of the bulk crystal in our DFT code (40 atoms): 310 s on 32 vCPUs (AMD EPYC)."]}